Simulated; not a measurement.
{"formula": "V3As", "space_group": "Pm-3n", "property": "Bader charges", "method": {"name": "r²SCAN, with Bader's analysis of the density", "program": "our DFT code", "known_error": "In our tests on over 100 crystals, our DFT code's and VASP's mean charges of an element differed by 0.01 e in the median, and by about 0.3 e at most, in perchlorates, where our DFT code's match a calculation with all the electrons."}, "notes": ["A Bader charge is not an oxidation state: in a salt it's usually smaller, and in an alloy it also counts how the atoms share the space.", "Our own script averages the atoms' charges, and gives any maximum of the density on a bond between two like atoms of a non-metal or metalloid to those atoms.", "Electrons between the atoms, as in an electride, count as an atom's unless the density has a maximum there."], "values": {"mean_charges_e": {"V": 0.5, "As": -1.49}, "mean_basin_volumes_Å3": {"V": 11.2, "As": 18.4}}, "structure": {"cell": {"a": 4.704}, "sites": [["V", "6c", 0.25, 0, 0.5], ["As", "2a", 0, 0, 0]], "relaxed_in": "r²SCAN", "starting_structure": "a calculated one from the Materials Project"}, "ground_state": {"method": "r²SCAN", "program": "our DFT code", "energy_above_hull_meV_per_atom": 0, "magnetic_order": "none"}, "run_times": {"this_property": ["Our DFT code, r²SCAN single point with Bader charges (8 atoms, 864 k-points): 9 s on 4 vCPUs (AMD EPYC)."]}}